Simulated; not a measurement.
{"material": "amorphous SiO₂/largely crystalline HfO₂ with an oxide layer of 75% Al and 25% P", "family": "dipole layers between amorphous silica and largely crystalline hafnia", "design": {"dopant": "Al", "codopant": "P", "share": 25}, "added_cations_1e14_per_cm2": {"Al": 5.44, "P": 1.81}, "method": "Learned potentials made this structure. NEP89 quenched the two films, and PET-MAD relaxed them, and then, with every mass set to 25 u, melted the middle of the stack at 5000 K, held it at 3200 K for 4.5 ps, cooled it to 1400 K in 9 ps and then to 100 K, and relaxed it. r²SCAN at 500 eV (PAW, Γ point, dipole correction) then relaxed it for up to 12 steps, towards 0.12 eV/Å. Atoms tagged 0 stayed where the potentials put them, and those tagged 2 moved as one body. The undoped stacks' and crystalline oxides' values were calculated beforehand in the DFT code, with the same PAW files. A threshold shift is the vacuum step of a blank, which is the same stack with a layer of HfO₂, less this stack's. In trials with P alone, no chain of bonds joined the silica to the hafnia in 3 of 16 cells. The shift of such a cell is that of two separate faces with the oxide between them, and not of a bonded gate stack.", "check_against_measurements": "This method missed its check: for six elements, differences between mean shifts were 0.32 V off, where 0.25 was allowed and predicting no change gives 0.44. That supports a large change's direction, and not its size. The other quantities are unchecked. Measured with Al alone, in other stacks: +40 mV for each 10¹⁴/cm² (Suarez-Segovia et al., IEEE Electron Device Letters), and +0.12 V for 0.56 nm of its oxide (Zheng et al., IEEE Transactions on Electron Devices, 2022). No measured shift was compared for P.", "limits": "There is no silicon channel, gate metal or fixed charge, and the layer was put at the interface by hand. The potentials have no explicit long-range electrostatics. PET-MAD's energies favour large dipoles more than r²SCAN's do, so it probably exaggerates differences between layers. The slab's free faces can set its gap. The melt's height is fixed by an assumed volume for each oxide, which the added thickness mostly repeats.", "note": "This is one small glass. Its step scatters from glass to glass by 0.6 to 1.2 V, depending on the layer, so only the mean of many is a prediction. A state's shares are as the DFT code divides it among the atoms, and another division would give other shares.", "zero_of_the_shifts": "The blank only adds HfO₂ to HfO₂, which should shift nothing, yet its vacuum step lies 0.26 ± 0.05 V from that of the stack with no layer, for an unknown cause. So the zero of these shifts is unsure by about that much, and those from the blank were mostly more negative than the measured ones.", "threshold_shift_of_all_cells_V": {"mean": 0.041, "standard_error": 0.094, "cells": 127, "mean_from_the_stack_with_no_layer": 0.302}, "r2SCAN": {"vacuum_step_hafnia_less_silica_eV": -0.594, "slab_gap_eV": 3.811, "highest_filled_state_shares": {"O": 0.95, "Si": 0.0, "Hf": 0.05, "Al": 0.01, "P": 0.0}, "lowest_empty_state_shares": {"O": 0.49, "Si": 0.0, "Hf": 0.51, "Al": 0.0, "P": 0.0}, "threshold_shift_V": -1.081, "largest_force_left_eV_per_angstrom": 0.882, "dopants": {"Al": {"effective_coordination_number": 4.0, "oxygen_bond_angstrom": 1.791, "share_of_its_oxygens_on_Si": 0.3, "share_of_its_oxygens_on_Hf": 0.7}, "P": {"effective_coordination_number": 3.95, "oxygen_bond_angstrom": 1.541, "share_of_its_oxygens_on_Si": 0.25, "share_of_its_oxygens_on_Hf": 0.75}}, "Si_O_Si_bridges": 44, "oxygens_on_one_Si": 8, "O_O_bonds": 0}, "structure_from_the_learned_potentials": {"cell_angstrom": [10.5, 10.5, 29.0], "elements": "O O O Si O O O Si Si Si O O O O Si O O O O O O O O O O Si Si O O O Si Si O Si O O Si O O O Si Si Si O Si O O Si O O O O O O O O Si O Si O O Si Si O Si O Si Si O Si O O O Hf O O Hf O O Hf O O O Hf O O Hf Hf Hf O O Hf Hf O O O Hf Hf O O O O O O O Hf O Hf Hf Hf O O O O O O O Hf O O Hf O O Hf O Hf O O O Hf Hf O Hf O O O O O O O O Hf Hf O O O O O Al O O O O Al Al O O P O Al P O Al Al O O", "tags": "1001110110101101100000101001101011100010000010100111001000101100001101112212211111121222211122112122221221111212122211112211211111112121122221211111111111111111111111", "positions_angstrom": [[7.544, 0.59, 12.053], [8.244, 7.063, 5.119], [1.873, 1.411, 6.938], [3.916, 5.998, 13.622], [0.44, 7.337, 12.041], [2.126, 6.219, 10.152], [1.326, 9.439, 7.208], [6.222, 5.524, 10.503], [9.704, 2.668, 9.542], [7.905, 9.722, 8.415], [6.486, 2.797, 12.36], [9.821, 8.393, 6.397], [5.365, 6.922, 10.702], [0.765, 4.646, 11.974], [4.308, 3.884, 6.328], [2.631, 0.948, 11.618], [5.393, 4.156, 10.16], [9.495, 9.501, 8.744], [7.973, 9.884, 5.204], [5.726, 4.216, 5.604], [7.394, 2.097, 5.472], [3.8, 10.243, 7.433], [8.74, 0.451, 14.396], [7.485, 3.846, 7.521], [7.326, 5.783, 9.343], [7.238, 3.66, 5.908], [0.405, 1.994, 6.688], [0.336, 2.234, 10.566], [6.873, 5.28, 11.989], [1.698, 5.361, 7.674], [5.082, 7.93, 11.952], [2.68, 9.256, 8.055], [2.915, 3.627, 10.348], [3.459, 10.274, 10.919], [8.274, 2.135, 10.223], [7.784, 0.582, 7.534], [1.443, 4.853, 6.144], [3.001, 4.612, 5.633], [3.404, 6.321, 15.088], [8.394, 4.509, 5.129], [8.338, 4.94, 8.379], [3.43, 1.327, 7.328], [1.965, 6.646, 8.614], [0.536, 7.417, 8.67], [6.44, 10.292, 11.082], [4.382, 4.26, 7.932], [9.431, 4.256, 9.36], [0.031, 8.687, 7.8], [7.431, 8.528, 7.376], [2.629, 9.769, 9.608], [5.005, 0.404, 10.769], [6.344, 9.032, 12.135], [0.649, 3.451, 6.051], [0.347, 5.81, 5.34], [7.068, 9.736, 9.747], [4.195, 2.248, 6.24], [9.213, 5.822, 5.656], [9.158, 5.789, 7.282], [6.193, 4.246, 13.057], [9.852, 1.128, 5.808], [2.746, 6.246, 12.578], [10.048, 4.385, 13.075], [8.248, 0.815, 5.98], [3.086, 7.684, 7.995], [8.273, 8.459, 5.961], [10.147, 2.132, 8.083], [1.447, 6.158, 11.638], [4.14, 3.474, 9.331], [3.798, 1.894, 8.8], [7.914, 2.28, 11.808], [3.792, 8.882, 11.718], [5.056, 7.163, 13.351], [9.279, 0.929, 21.605], [5.356, 9.766, 22.306], [1.039, 3.25, 16.656], [4.082, 2.623, 23.503], [5.555, 6.086, 21.993], [7.402, 6.664, 21.04], [9.638, 7.802, 21.227], [2.718, 3.042, 19.851], [2.848, 4.343, 18.516], [0.768, 2.495, 19.91], [8.278, 6.308, 16.069], [2.975, 7.649, 23.25], [2.532, 3.585, 14.828], [1.187, 4.299, 21.81], [5.449, 2.553, 21.963], [7.909, 0.886, 23.141], [0.518, 6.296, 21.793], [6.563, 9.771, 14.981], [8.397, 1.912, 19.096], [6.926, 0.476, 19.509], [2.735, 4.302, 23.112], [3.536, 9.604, 23.698], [8.94, 3.739, 21.224], [1.709, 6.454, 20.206], [0.117, 2.497, 22.07], [2.126, 10.218, 18.372], [6.154, 8.035, 22.795], [7.004, 5.874, 23.49], [3.941, 4.206, 21.467], [6.47, 4.272, 21.586], [8.429, 8.272, 13.862], [8.869, 9.408, 23.103], [1.281, 8.244, 22.34], [10.133, 2.394, 18.099], [0.781, 8.711, 17.368], [10.322, 10.476, 15.643], [7.57, 3.764, 19.608], [8.13, 7.508, 22.664], [3.256, 9.516, 16.619], [9.278, 2.556, 23.623], [8.826, 9.388, 16.689], [1.604, 2.632, 23.675], [1.706, 6.058, 23.554], [1.259, 0.64, 22.135], [9.103, 1.562, 16.521], [6.997, 7.542, 19.318], [9.391, 4.24, 18.272], [0.516, 8.579, 14.683], [10.366, 9.736, 21.542], [4.009, 7.676, 21.592], [6.07, 9.242, 20.284], [2.735, 4.907, 16.585], [6.293, 10.443, 23.881], [1.944, 7.756, 16.064], [3.733, 9.023, 19.0], [3.072, 1.384, 18.915], [5.232, 6.422, 19.856], [3.408, 7.074, 19.485], [7.246, 0.959, 16.069], [8.351, 9.582, 19.291], [8.041, 4.2, 22.988], [3.17, 6.797, 17.519], [6.572, 0.825, 21.576], [0.533, 9.676, 19.626], [5.797, 2.063, 15.122], [6.803, 2.639, 23.471], [9.434, 5.932, 23.0], [3.959, 0.827, 21.627], [4.16, 5.914, 23.512], [7.569, 8.074, 15.886], [2.834, 1.023, 23.274], [5.97, 2.491, 19.846], [9.008, 3.244, 12.474], [0.071, 3.547, 14.368], [7.223, 5.478, 18.619], [6.998, 3.1, 16.891], [10.014, 7.468, 13.556], [4.623, 4.587, 13.219], [9.503, 5.772, 13.578], [6.738, 4.287, 14.611], [6.114, 8.095, 17.375], [4.803, 9.329, 17.513], [7.651, 9.827, 13.564], [6.038, 0.236, 17.651], [0.705, 0.737, 17.376], [6.003, 3.466, 15.79], [4.782, 4.197, 16.264], [9.767, 8.882, 18.413], [1.228, 2.886, 15.152], [1.1, 6.004, 16.213], [1.946, 2.402, 11.012], [8.71, 5.731, 17.643], [1.137, 1.393, 14.839], [8.962, 7.293, 18.462]]}, "structure_after_r2SCAN": {"cell_angstrom": [10.5, 10.5, 29.0], "elements": "O O O Si O O O Si Si Si O O O O Si O O O O O O O O O O Si Si O O O Si Si O Si O O Si O O O Si Si Si O Si O O Si O O O O O O O O Si O Si O O Si Si O Si O Si Si O Si O O O Hf O O Hf O O Hf O O O Hf O O Hf Hf Hf O O Hf Hf O O O Hf Hf O O O O O O O Hf O Hf Hf Hf O O O O O O O Hf O O Hf O O Hf O Hf O O O Hf Hf O Hf O O O O O O O O Hf Hf O O O O O Al O O O O Al Al O O P O Al P O Al Al O O", "tags": "1001110110101101100000101001101011100010000010100111001000101100001101112212211111121222211122112122221221111212122211112211211111112121122221211111111111111111111111", "positions_angstrom": [[7.649, 0.441, 11.877], [8.244, 7.063, 5.119], [1.873, 1.411, 6.938], [3.907, 5.642, 13.557], [0.221, 6.677, 12.024], [2.099, 6.111, 10.14], [1.326, 9.439, 7.208], [6.24, 5.436, 10.513], [9.736, 2.654, 9.525], [7.905, 9.722, 8.415], [6.416, 2.557, 12.006], [9.821, 8.393, 6.397], [5.33, 6.803, 10.72], [0.986, 4.093, 11.971], [4.308, 3.884, 6.328], [2.657, 0.954, 11.606], [5.42, 4.098, 10.107], [9.495, 9.501, 8.744], [7.973, 9.884, 5.204], [5.726, 4.216, 5.604], [7.394, 2.097, 5.472], [3.8, 10.243, 7.433], [8.534, -0.52, 14.381], [7.485, 3.846, 7.521], [7.341, 5.768, 9.369], [7.238, 3.66, 5.908], [0.405, 1.994, 6.688], [0.366, 2.128, 10.502], [6.867, 5.09, 12.0], [1.698, 5.361, 7.674], [4.98, 7.774, 11.975], [2.68, 9.256, 8.055], [2.939, 3.602, 10.36], [3.458, 10.231, 10.959], [8.293, 2.065, 10.038], [7.784, 0.582, 7.534], [1.443, 4.853, 6.144], [3.001, 4.612, 5.633], [3.538, 5.597, 15.083], [8.394, 4.509, 5.129], [8.338, 4.94, 8.379], [3.43, 1.327, 7.328], [1.965, 6.646, 8.614], [0.536, 7.417, 8.67], [6.497, 10.105, 11.122], [4.382, 4.26, 7.932], [9.448, 4.254, 9.359], [0.031, 8.687, 7.8], [7.431, 8.528, 7.376], [2.655, 9.721, 9.626], [5.045, 0.208, 10.834], [6.361, 8.804, 12.218], [0.649, 3.451, 6.051], [0.347, 5.81, 5.34], [7.03, 9.541, 9.729], [4.195, 2.248, 6.24], [9.213, 5.822, 5.656], [9.158, 5.789, 7.282], [6.154, 3.89, 12.871], [9.852, 1.128, 5.808], [2.653, 5.974, 12.63], [10.238, 3.695, 13.079], [8.248, 0.815, 5.98], [3.086, 7.684, 7.995], [8.273, 8.459, 5.961], [10.147, 2.132, 8.083], [1.444, 5.753, 11.598], [4.132, 3.449, 9.322], [3.798, 1.894, 8.8], [7.893, 2.039, 11.605], [3.747, 8.788, 11.761], [4.932, 6.914, 13.322], [9.351, -0.24, 21.656], [5.427, 8.596, 22.357], [0.778, 2.206, 16.472], [4.153, 1.454, 23.555], [5.626, 4.917, 22.044], [7.463, 5.508, 21.082], [9.713, 6.632, 21.247], [2.7, 2.009, 19.864], [2.821, 3.094, 18.349], [0.766, 1.4, 19.904], [8.167, 5.183, 16.119], [3.047, 6.479, 23.301], [2.647, 2.443, 14.926], [1.259, 3.13, 21.862], [5.52, 1.384, 22.014], [7.98, -0.283, 23.193], [0.589, 5.126, 21.844], [6.486, 8.702, 15.191], [8.445, 0.8, 19.139], [6.989, -0.646, 19.553], [2.806, 3.133, 23.164], [3.608, 8.434, 23.75], [9.03, 2.594, 21.292], [1.864, 5.212, 20.286], [0.188, 1.328, 22.121], [2.124, 9.15, 18.44], [6.226, 6.865, 22.846], [7.075, 4.704, 23.542], [4.013, 3.037, 21.519], [6.541, 3.102, 21.637], [8.366, 7.269, 13.968], [8.941, 8.238, 23.155], [1.352, 7.074, 22.392], [10.158, 1.293, 18.108], [0.934, 7.436, 17.644], [10.223, 9.54, 15.589], [7.642, 2.64, 19.722], [8.202, 6.338, 22.716], [3.295, 8.478, 16.684], [9.349, 1.387, 23.674], [9.046, 8.187, 16.726], [1.676, 1.463, 23.727], [1.777, 4.888, 23.605], [1.331, -0.529, 22.186], [8.988, 0.41, 16.61], [7.04, 6.416, 19.379], [9.404, 3.121, 18.324], [0.544, 7.71, 14.785], [10.438, 8.567, 21.593], [4.08, 6.507, 21.643], [6.112, 8.107, 20.318], [2.87, 3.907, 16.536], [6.364, 9.274, 23.932], [2.007, 6.762, 16.154], [3.749, 7.983, 19.062], [3.062, 0.306, 19.024], [5.268, 5.287, 19.897], [3.486, 6.021, 19.552], [7.111, 0.073, 16.034], [8.37, 8.417, 19.287], [8.113, 3.03, 23.04], [3.247, 5.69, 17.577], [6.644, -0.345, 21.628], [0.518, 8.657, 19.677], [5.799, 1.216, 14.871], [6.874, 1.469, 23.523], [9.505, 4.763, 23.052], [4.03, -0.343, 21.679], [4.232, 4.745, 23.563], [7.622, 7.005, 16.055], [2.906, -0.147, 23.325], [6.056, 1.342, 19.901], [8.948, 2.96, 12.385], [0.352, 2.439, 13.928], [7.218, 4.304, 18.686], [7.115, 2.216, 16.56], [10.044, 6.701, 13.657], [4.597, 4.282, 13.016], [9.913, 4.984, 13.932], [6.684, 3.556, 14.391], [6.14, 7.06, 17.493], [4.837, 8.306, 17.584], [7.468, 8.738, 13.734], [6.044, -0.755, 17.682], [0.717, -0.392, 17.313], [6.061, 2.616, 15.521], [4.88, 3.322, 16.11], [9.816, 7.722, 18.445], [1.263, 1.826, 15.06], [1.257, 4.95, 16.079], [1.907, 2.478, 11.139], [8.649, 4.558, 17.663], [1.114, 0.334, 14.762], [8.947, 6.138, 18.448]]}, "run_times": ["melt and quench of 2 cells with the learned potential PET-MAD, 64 runs (166 atoms): 2,057 to 5,194 s each on 4 vCPUs (AMD EPYC, Intel Xeon).", "r²SCAN relaxation, 127 runs (166 atoms): 99 to 726 s each on 16 vCPUs (AMD EPYC, Intel Xeon).", "HSE06 single point, 4 runs (166 atoms): 439 to 823 s each on 16 vCPUs (AMD EPYC, Intel Xeon)."]}